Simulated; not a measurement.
{"formula": "Pd2HfIn", "space_group": "Fm-3m", "property": "relaxed structure and ground state", "method": {"name": "PBE+D3", "program": "dft", "in_general": "The crystal is relaxed with density functional theory in a plane-wave PAW code, using PBE+D3, with spin. That is PBE, a GGA functional, with the D3(BJ) correction for dispersion forces. DFT starts from a learned potential's guess (PET-MAD or PET-OMat) where that lies near the starting structure, and from the starting structure too where the guess goes far. A few collinear magnetic orders are tried wherever a moment survives, and the relaxation keeps the starting symmetry unless such an order lowers it. All this is at 0 K, for perfectly ordered crystals, without zero-point energy, spin–orbit coupling or a Hubbard U."}, "values": {"volume_Å3_per_atom": 17.36, "density_g_per_cm3": 12.1, "formation_energy_eV_per_atom": -0.699, "band_gap_eV": 0.0, "magnetic_order": "none"}, "structure": {"cell": {"a": 6.525}, "sites": [["Pd", "8c", 0.25, 0.25, 0.25], ["Hf", "4a", 0, 0, 0], ["In", "4b", 0.5, 0.5, 0.5]], "relaxed_in": "PBE+D3", "starting_structure": "a calculated one from the Materials Cloud three-dimensional crystals database, as copied in the data set Massive Atomic Diversity", "before_relaxation": {"space_group": "Fm-3m", "cell": {"a": 6.502}, "sites": [["Pd", "8c", 0.25, 0.25, 0.25], ["Hf", "4a", 0, 0, 0], ["In", "4b", 0.5, 0.5, 0.5]]}}, "notes_on_the_results": {"notes": ["Relaxed Pd₂HfIn: space group Fm-3m, 4 atoms in the primitive cell, 17.36 Å³ per atom, 12.10 g/cm³", "Neighbours: Pd has 4 In at 2.83 Å, 4 Hf at 2.83 Å and 6 Pd at 3.26 Å. Hf has 8 Pd at 2.83 Å and 6 In at 3.26 Å. In has 8 Pd at 2.83 Å and 6 Hf at 3.26 Å.", "Formation energy: −0.699 eV per atom, from fcc Pd (space group Fm-3m), hcp Hf (space group P6_3/mmc) and fcc In (space group Fm-3m, not its usual form).", "Magnetism: no moments. No lower state came from starting with parallel or opposed spins.", "Band gap (PBE+D3): none, so it is a metal. The density of states at the Fermi level, averaged over about 0.1 eV, is 0.58 per eV per atom."]}, "run_times": {"this_calculation": ["PBE+D3 single point, 7 runs: from 3 s (4 atoms, 8×8×8 k-mesh, spin-polarised, light settings) to 7 s (8 atoms, 256 k-points, spin-polarised, light settings) on 4 vCPUs (AMD EPYC), summing to 32 s.", "PBE+D3 relaxation, 2 runs (4 atoms, 4 steps): 5 s (8×8×8 k-mesh) and 8 s (15×15×15 k-mesh) on 4 vCPUs (AMD EPYC).", "PBE+D3 single point with band energies (4 atoms, 9×9×9 k-mesh, bands at 108 k-points): 5 s on 4 vCPUs (AMD EPYC).", "s-dftd3, D3 dispersion energies at several volumes (4 atoms): 1 s on 4 vCPUs (Intel Xeon).", "Together these used 3.4 vCPU-minutes."]}}